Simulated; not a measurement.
{"formula": "Y3Zn3Ge2", "space_group": "Cmcm", "property": "optical response and colour of a metal", "method": {"name": "r²SCAN", "program": "dft", "known_error": "In our tests on 21 metals, its reflectance near 633 nm missed the measured one by 4 percentage points in the median, but by 19 to 28 in copper, TiN and AuAl₂, and in an earlier test by 38 in VN."}, "notes": ["The spectrum is that of independent particles, without local fields or spin–orbit coupling. The free electrons' damping isn't calculated, but taken as 0.1 eV. The transitions between bands are smeared by 0.1 eV, and their lifetimes, which would smooth peaks and dips, are left out.", "A reflectance is a flat surface's at normal incidence, and the colour is that of its mirror reflection in daylight. They and ε are means over polarisations. The film is free-standing and has that mean ε, and the sunlight is AM1.5G. The sphere is far smaller than the wavelength, and a value for a range is a mean over photon energy. The dip is the lowest clear local minimum from 390 to 750 nm, and its place is only rough.", "The lowest plasmon is taken as the first energy at which ε₁ rises through zero with an ε₂ under 2, or under 5 if that zero is sharp. The strongest peak of energy loss can lie far higher. Over 8 eV ε₁ often grazes zero, so the plasmon can be many eV wide, and another zero could have counted. Its energy hasn't been tested against measurement."], "values": {"unscreened_plasma_energy_of_free_electrons_eV": 2.79, "least_unscreened_plasma_energy_over_polarisations_eV": 2.21, "polarisation_of_plasmon_and_onset": "along a", "lowest_plasmon_eV": 14.24, "interband_onset_eV": null, "reflectance_percent": {"450 nm": 40, "550 nm": 49, "633 nm": 48, "650 nm": 47}, "permittivity_at_633_nm": {"ε1": 4.5, "ε2": 18}, "dip_in_reflectance": {"wavelength_nm": 420, "reflectance_percent": 38}, "interband_ε2": {"0.5 eV": 44, "0.75 eV": 32, "1 eV": 18, "1.25 eV": 20, "1.5 eV": 20, "2 eV": 18, "3 eV": 11, "5 eV": 9.0}, "colour_CIELAB": {"L*": 75, "a*": -2, "b*": 8, "C*": 8}, "sunlight_absorbed_by_an_opaque_piece_percent": 50, "daylight_through_a_10_nm_film_percent": 29, "width_of_hyperbolic_range_eV": 0.0, "absorption_of_a_small_sphere_in_water_um2_per_um3": {"400 to 700 nm": 17, "700 to 1350 nm": 6.3}, "mean_interband_ε2_from_800_to_2500_nm": 25}, "structure": {"cell": {"a": 4.073, "b": 10.934, "c": 15.342}, "sites": [["Y", "4c", 0, 0.079, 0.25], ["Y", "8f", 0, 0.3599, 0.0924], ["Zn", "4c", 0, 0.8073, 0.25], ["Zn", "8f", 0, 0.0708, 0.0566], ["Ge", "8f", 0, 0.3413, 0.6174]], "relaxed_in": "r²SCAN", "starting_structure": "a guess, made by putting other elements into a known structure and scaling its cell"}, "ground_state": {"method": "r²SCAN", "program": "dft", "energy_above_hull_meV_per_atom": 64, "magnetic_order": "none"}, "notes_on_the_results": {"notes": ["The free electrons' plasma energy is 2.79 eV (3.6 along a, 2.4 along b and 2.2 along c). The plasmon is given for light polarised along a, where the crystal conducts best. That polarisation's ε₁ first rises through zero at 0.83 eV, but with an ε₂ of 14 that is too damped to count as a plasmon. The lowest zero that is sharp, or has little loss, is the plasmon at 14.24 eV.", "For light polarised along a, the ε₂ of the transitions between bands is already over 1 at 0.3 eV, the lowest energy that is looked at, so no onset is given. A clear window, in which it stays under 1 just above the plasmon, is looked for only where the plasmon lies under 5 eV.", "At 633 nm, depending on the polarisation, it reflects 53% along a, 47% along b and 45% along c, a contrast of 8 points.", "The absorption of a small sphere of it in water has no strong, clear peak between 0.5 and 5 eV, but rises to 57 μm² per μm³ by 5 eV. The sphere's plasmon needs ε₁ near −3.5 and a small ε₂.", "From 2.04 eV to 2.45 eV, ε₁ is negative for one polarisation and positive for another, and that is the widest of several such stretches. But to count as hyperbolic it has to be larger in size than ε₂ in both, and no such range is 0.05 eV wide. Within that stretch it comes nearest at 2.28 eV, where ε is −1.7 + 14i along a, 2.9 + 15i along b and 0.24 + 16i along c."]}, "run_times": {"this_property": ["r²SCAN single point with independent-particle optics (16 atoms, 192 k-points, 227 bands, k·p interpolation between the k-points): 42 s on 16 vCPUs (AMD EPYC)."]}}